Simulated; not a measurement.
{"formula": "FrGa3", "space_group": "I-4m2", "property": "spin–orbit splittings at the band edges", "method": {"name": "r²SCAN with spin–orbit coupling", "program": "dft", "known_error": "In our tests on 11 semiconductors with no atom heavier than tellurium, r²SCAN's split-off energies were typically 5% under the measured ones (in Carrier and Wei, arXiv:cond-mat/0403409), while its gaps are usually too narrow, and its spin splittings have had only one test against measurement (Sakano et al., arXiv:1205.3005)."}, "notes": ["The bands, and so the gap, were made self-consistent with spin–orbit coupling, with no atom moved.", "Coordinates of k are in the reciprocal axes of the conventional cell.", "The remaining notes are on the crystal's structure and ground state.", "Nearly all the compounds of Fr from which the hull is built are copies of like elements' compounds, so a missing competing phase is likelier than usual."], "caution": "The crystal's structure or ground state is in some doubt; see the notes after the results.", "structure": {"cell": {"a": 6.473, "c": 15.465}, "sites": [["Fr", "2a", 0, 0, 0], ["Fr", "4f", 0, 0.5, 0.1278], ["Ga", "2b", 0, 0, 0.5], ["Ga", "8i", 0.2101, 0, 0.2263], ["Ga", "8i", 0.3086, 0, 0.388]], "relaxed_in": "r²SCAN", "starting_structure": "a guess, made by putting other elements into another crystal's structure, with its cell estimated from like compounds, by learned potentials and a fit to DFT's volumes"}, "values": {"r²SCAN_gap_without_the_coupling_eV": 0.24, "r²SCAN_gap_with_the_coupling_eV": 0.23, "valence_top_at": "near k = (0.36, 0.36, 0.01)", "conduction_bottom_at": "near k = (0.39, 0.39, 1)", "valence_spin_splitting_meV": 2, "conduction_spin_splitting_meV": 9}, "ground_state": {"method": "r²SCAN", "program": "dft", "energy_above_hull_meV_per_atom": 0, "magnetic_order": "none"}, "notes_on_the_results": {"notes": ["Without the coupling, neither edge is a threefold level that lies clear of the other bands, so no split-off energy is given.", "Spins at the valence edge: the band's two branches lie 2.1 meV apart. The edge lies 0.191 Å⁻¹ from the zone-boundary point k = (0.5, 0.5, 0), where time reversal makes them meet, and 442 meV higher than the band there. That is more than the splitting, so the edge has been moved by something else, and no linear coefficient describes it. Close to that point the band's branches part by 2αk, with α of 0.26 eV Å along [0 0 1], 0.16 along [1 1 0], and 0.10 at right angles to both, which doesn't count as the edge's.", "Spins at the conduction edge: the band's two branches lie 9.3 meV apart. The edge lies 0.154 Å⁻¹ from the zone-boundary point k = (0.5, 0.5, 0), where time reversal makes them meet, and 158 meV lower than the band there. That is more than the splitting, so the edge has been moved by something else, and no linear coefficient describes it. Close to that point the band's branches part by 2αk, with α of 0.08 eV Å across [1 −1 0] and 0.06 along it, which doesn't count as the edge's.", "The remaining notes are on the crystal's structure and ground state.", "In r²SCAN, a gap as narrow as this crystal's is often half the real one, or less."]}, "run_times": {"this_property": ["r²SCAN+SOC single point with band energies (12 atoms, 75 k-points, with a search for the band edges over many further k-points): 5.1 min on 16 vCPUs (AMD EPYC)."]}}